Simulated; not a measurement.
{"formula": "Sc2ZrAs", "space_group": "Cmcm", "property": "Bader charges", "method": {"name": "r²SCAN, with Bader's analysis of the density", "program": "our DFT code", "known_error": "In our tests on over 100 crystals, our DFT code's and VASP's mean charges of an element differed by 0.01 e in the median, and by about 0.3 e at most, in perchlorates, where our DFT code's match a calculation with all the electrons."}, "notes": ["Sites are numbered by element in the order of the structure's list, and are given only where an element's atoms differ by 0.05 e or more.", "A Bader charge is not an oxidation state: in a salt it's usually smaller, and in an alloy it also counts how the atoms share the space.", "Our own script averages the atoms' charges, and gives any maximum of the density on a bond between two like atoms of a non-metal or metalloid to those atoms.", "Electrons between the atoms, as in an electride, count as an atom's unless the density has a maximum there."], "caution": "The crystal's structure or ground state is in some doubt; see the notes after the results.", "structure": {"cell": {"a": 4.073, "b": 19.906, "c": 4.144}, "sites": [["Sc", "4c", 0, 0.0636, 0.25], ["Sc", "4c", 0, 0.695, 0.25], ["Zr", "4c", 0, 0.4377, 0.25], ["As", "4c", 0, 0.8322, 0.25]], "relaxed_in": "r²SCAN", "starting_structure": "a calculated one from the Alexandria database"}, "values": {"mean_charges_e": {"Sc": 1.23, "Zr": -0.38, "As": -2.08}, "charges_of_unlike_sites_e": {"Sc1": 1.05, "Sc2": 1.41}, "mean_basin_volumes_Å3": {"Sc": 13.4, "Zr": 25.2, "As": 32.0}}, "ground_state": {"method": "r²SCAN", "program": "our DFT code", "energy_above_hull_meV_per_atom": 102, "magnetic_order": "antiferromagnetic", "kind_of_order_is_decided_in_this_method": false}, "notes_on_the_results": {"notes": ["The remaining notes are on the crystal's structure and ground state.", "The magnetic order is undecided, since the lowest states are too close to rank with confidence. DFT often gives a metal weak moments that the real one lacks, so this one's may not be real."]}, "run_times": {"this_property": ["Our DFT code, r²SCAN single point with Bader charges (8 atoms, 560 k-points, spin-polarised): 62 s on 16 vCPUs (Intel Xeon)."]}}